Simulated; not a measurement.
{"material": "amorphous SiO₂/largely crystalline HfO₂ with an oxide layer of 75% Dy and 25% Al", "family": "dipole layers between amorphous silica and largely crystalline hafnia", "design": {"dopant": "Dy", "codopant": "Al", "share": 25}, "added_cations_1e14_per_cm2": {"Al": 1.81, "Dy": 5.44}, "method": "Learned potentials made this structure. NEP89 quenched the two films, and PET-MAD relaxed them, and then, with every mass set to 25 u, melted the middle of the stack at 5000 K, held it at 3200 K for 4.5 ps, cooled it to 1400 K in 9 ps and then to 100 K, and relaxed it. r²SCAN in our DFT code at 500 eV (PAW, Γ point, dipole correction) then relaxed it for up to 12 steps, towards 0.12 eV/Å. Atoms tagged 0 stayed where the potentials put them, and those tagged 2 moved as one body. The undoped stacks' and crystalline oxides' values were calculated beforehand in our DFT code, with the same PAW files. A threshold shift is the vacuum step of a blank, which is the same stack with a layer of HfO₂, less this stack's. The learned potential is poor for open 4f shells, so it melted Y in place of Dy, and only the DFT relaxation tells the two apart. There Dy is trivalent, with its 4f electrons held in the core, so their levels are left out of the gap.", "check_against_measurements": "This method missed its check: for six elements, differences between mean shifts were 0.32 V off, where 0.25 was allowed and predicting no change gives 0.44. That supports a large change's direction, and not its size. The other quantities are unchecked. Measured with Al alone, in other stacks: +40 mV for each 10¹⁴/cm² (Suarez-Segovia et al., IEEE Electron Device Letters), and +0.12 V for 0.56 nm of its oxide (Zheng et al., IEEE Transactions on Electron Devices, 2022). Measured with Dy alone, in other stacks: about −0.25 V from a 1 nm cap, of which an unknown share reached the interface (Van Elshocht et al., Journal of Vacuum Science and Technology B 27, 209, 2009).", "limits": "There is no silicon channel, gate metal or fixed charge, and the layer was put at the interface by hand. The potentials have no explicit long-range electrostatics. PET-MAD's energies favour large dipoles more than r²SCAN's do, so it probably exaggerates differences between layers. The slab's free faces can set its gap. The melt's height is fixed by an assumed volume for each oxide, which the added thickness mostly repeats.", "note": "This is one small glass. Its step scatters from glass to glass by 0.6 to 1.2 V, depending on the layer, so only the mean of many is a prediction. A state's shares are as our DFT code divides it among the atoms, and another division would give other shares.", "caution": "Some of these results are doubtful; see the notes after them.", "zero_of_the_shifts": "The blank only adds HfO₂ to HfO₂, which should shift nothing, yet its vacuum step lies 0.26 ± 0.05 V from that of the stack with no layer, for an unknown cause. So the zero of these shifts is unsure by about that much, and those from the blank were mostly more negative than the measured ones.", "threshold_shift_of_all_cells_V": {"mean": -0.287, "standard_error": 0.082, "cells": 128, "mean_from_the_stack_with_no_layer": -0.023}, "r2SCAN": {"vacuum_step_hafnia_less_silica_eV": -0.842, "slab_gap_eV": 3.799, "highest_filled_state_shares": {"O": 0.95, "Si": 0.0, "Hf": 0.05, "Dy": 0.0, "Al": 0.0}, "lowest_empty_state_shares": {"O": 0.44, "Si": 0.01, "Hf": 0.52, "Dy": 0.02, "Al": 0.01}, "threshold_shift_V": -0.784, "largest_force_left_eV_per_angstrom": 0.087, "dopants": {"Al": {"effective_coordination_number": 3.79, "oxygen_bond_angstrom": 1.757, "share_of_its_oxygens_on_Si": 0.0, "share_of_its_oxygens_on_Hf": 1.0}, "Dy": {"effective_coordination_number": 5.62, "oxygen_bond_angstrom": 2.272, "share_of_its_oxygens_on_Si": 0.55, "share_of_its_oxygens_on_Hf": 0.59}}, "Si_O_Si_bridges": 42, "oxygens_on_one_Si": 13, "O_O_bonds": 0}, "structure_from_the_learned_potentials": {"cell_angstrom": [10.5, 10.5, 29.0], "elements": "O Si O O O O O O O O O O O Si Si Si O O Si Si O O O O Si Si O Si Si O Si O Si O O O O Si O Si Si O O O Si O O O O O Si O O O O O O O Si O Si O Si O O Si Si Si Si O O O O Hf O O O Hf O O O Hf O O Hf O O Hf Hf O O Hf O O O O Hf O O O O Hf Hf O Hf O Hf Hf O Hf O O O Hf O O Hf O O Hf O O O Hf Hf O Hf O O O O Hf Hf O O Hf O O O O O Hf O O O O O Dy Dy Dy Al O O O O O Dy O O O Dy O Al Dy", "tags": "10011000111011110011001000001110011011000111110101101001111000011100110012112122211122112221111112212122222121121222112122112111221221122111222111111111111111111111", "positions_angstrom": [[6.997, 8.777, 11.901], [8.002, 7.991, 6.018], [7.133, 3.147, 7.389], [7.844, 6.593, 9.508], [3.348, 4.144, 10.713], [8.863, 3.274, 5.481], [6.727, 7.056, 5.632], [1.797, 2.548, 8.468], [9.767, 6.748, 13.772], [3.178, 2.597, 12.92], [1.228, 8.692, 10.402], [3.029, 1.208, 6.554], [9.276, 9.503, 14.141], [6.273, 10.185, 11.797], [9.87, 3.158, 11.869], [5.66, 4.974, 14.336], [7.755, 9.486, 5.356], [6.931, 1.698, 5.132], [4.139, 3.551, 12.011], [2.5, 8.162, 11.23], [6.109, 5.636, 7.764], [7.339, 0.576, 7.493], [0.015, 3.062, 10.39], [2.779, 5.827, 8.37], [5.842, 5.8, 6.177], [6.678, 1.872, 8.26], [9.803, 2.257, 7.937], [6.895, 0.259, 5.934], [4.864, 9.268, 9.483], [1.393, 5.618, 14.591], [10.395, 5.271, 14.047], [10.271, 7.116, 8.149], [10.006, 3.238, 6.618], [1.079, 0.092, 14.187], [5.56, 2.904, 11.603], [5.298, 10.439, 5.936], [5.099, 5.796, 10.038], [7.056, 2.367, 11.303], [10.113, 4.796, 7.064], [2.876, 5.554, 6.77], [8.895, 7.682, 8.808], [7.213, 2.186, 9.721], [8.24, 3.357, 11.814], [5.77, 10.385, 10.226], [10.475, 9.703, 10.484], [10.236, 1.861, 12.721], [8.03, 8.326, 7.603], [2.683, 6.59, 10.906], [1.516, 6.285, 6.185], [3.779, 8.93, 10.622], [10.081, 0.393, 13.504], [4.183, 9.732, 8.102], [7.315, 0.95, 12.038], [0.881, 2.665, 5.969], [4.234, 6.1, 6.046], [9.245, 8.86, 9.852], [2.374, 8.568, 12.797], [10.206, 10.031, 12.025], [3.466, 5.582, 9.905], [3.01, 3.944, 6.577], [10.464, 6.344, 6.726], [6.355, 4.455, 5.362], [4.367, 0.51, 7.14], [10.454, 4.453, 12.647], [0.335, 0.543, 9.633], [6.246, 6.505, 9.114], [2.219, 2.569, 6.888], [7.271, 3.165, 5.776], [0.372, 2.083, 9.145], [5.724, 8.011, 9.008], [9.401, 7.14, 5.719], [5.075, 1.674, 8.042], [7.242, 7.331, 20.262], [9.163, 10.076, 23.44], [4.002, 8.32, 16.236], [2.008, 9.643, 18.102], [5.662, 8.613, 22.046], [10.486, 4.35, 17.254], [2.162, 0.836, 21.86], [2.163, 3.361, 22.048], [7.413, 0.87, 23.816], [5.579, 7.31, 16.045], [4.529, 4.683, 13.173], [3.852, 9.991, 19.95], [7.412, 7.494, 22.336], [3.911, 6.12, 23.807], [9.626, 0.862, 17.723], [3.736, 8.648, 18.312], [2.163, 10.078, 23.441], [3.914, 8.928, 23.867], [9.161, 0.83, 21.857], [5.501, 0.684, 19.713], [0.188, 9.763, 19.772], [5.694, 2.261, 18.32], [2.212, 1.624, 18.237], [0.284, 9.071, 16.327], [3.373, 3.221, 18.59], [3.913, 0.87, 23.811], [2.163, 8.611, 22.049], [6.8, 4.78, 18.997], [5.663, 6.087, 21.855], [2.204, 6.041, 19.719], [3.912, 2.245, 22.34], [9.162, 3.356, 22.051], [5.663, 4.83, 23.436], [7.41, 3.68, 23.866], [3.911, 7.497, 22.338], [8.189, 2.78, 15.469], [7.412, 8.928, 23.863], [0.346, 8.141, 18.241], [5.87, 7.551, 18.109], [0.414, 3.677, 23.866], [7.596, 2.102, 20.068], [5.664, 10.079, 23.44], [9.164, 8.607, 22.048], [0.41, 6.118, 23.816], [9.257, 0.686, 19.68], [3.912, 7.351, 20.103], [9.166, 6.08, 21.855], [5.013, 1.317, 16.504], [2.157, 6.085, 21.857], [3.913, 3.68, 23.866], [1.17, 3.154, 16.141], [1.926, 0.418, 19.812], [0.412, 7.491, 22.341], [8.799, 8.494, 17.994], [5.676, 6.094, 19.788], [3.892, 2.073, 20.209], [0.413, 8.927, 23.868], [7.412, 6.121, 23.808], [6.454, 6.359, 14.175], [2.162, 4.829, 23.439], [7.411, 2.243, 22.342], [1.563, 4.345, 18.675], [4.003, 4.872, 19.55], [0.413, 2.242, 22.34], [5.662, 3.362, 22.046], [7.007, 8.559, 15.501], [4.001, 3.126, 16.682], [0.363, 1.836, 20.217], [5.665, 0.836, 21.859], [9.163, 4.828, 23.44], [0.41, 0.868, 23.812], [4.692, 5.419, 15.592], [8.528, 3.388, 17.402], [7.24, 10.078, 19.497], [0.589, 7.173, 20.098], [7.88, 7.896, 13.532], [1.174, 0.788, 16.458], [2.83, 3.936, 14.953], [7.373, 8.409, 18.944], [2.316, 7.154, 18.079], [9.522, 4.421, 15.165], [6.613, 3.702, 14.61], [3.402, 0.861, 15.4], [9.424, 1.291, 14.931], [0.842, 8.198, 14.43], [5.108, 10.377, 12.875], [6.933, 1.259, 15.953], [10.399, 6.24, 17.371], [3.142, 0.349, 13.319], [5.019, 10.326, 17.794], [7.223, 3.169, 18.706], [8.576, 9.962, 16.254]]}, "structure_after_r2SCAN": {"cell_angstrom": [10.5, 10.5, 29.0], "elements": "O Si O O O O O O O O O O O Si Si Si O O Si Si O O O O Si Si O Si Si O Si O Si O O O O Si O Si Si O O O Si O O O O O Si O O O O O O O Si O Si O Si O O Si Si Si Si O O O O Hf O O O Hf O O O Hf O O Hf O O Hf Hf O O Hf O O O O Hf O O O O Hf Hf O Hf O Hf Hf O Hf O O O Hf O O Hf O O Hf O O O Hf Hf O Hf O O O O Hf Hf O O Hf O O O O O Hf O O O O O Dy Dy Dy Al O O O O O Dy O O O Dy O Al Dy", "tags": "10011000111011110011001000001110011011000111110101101001111000011100110012112122211122112221111112212122222121121222112122112111221221122111222111111111111111111111", "positions_angstrom": [[6.913, 8.751, 11.801], [8.002, 7.991, 6.018], [7.133, 3.147, 7.389], [7.852, 6.589, 9.511], [3.378, 4.074, 10.579], [8.863, 3.274, 5.481], [6.727, 7.056, 5.632], [1.797, 2.548, 8.468], [9.679, 6.679, 13.606], [3.117, 2.524, 12.775], [1.294, 8.681, 10.267], [3.029, 1.208, 6.554], [9.161, 9.442, 14.003], [6.215, 10.174, 11.773], [9.86, 3.105, 11.823], [5.545, 4.915, 14.232], [7.755, 9.486, 5.356], [6.931, 1.698, 5.132], [4.106, 3.48, 11.909], [2.5, 8.09, 11.16], [6.109, 5.636, 7.764], [7.339, 0.576, 7.493], [-0.012, 3.094, 10.337], [2.779, 5.827, 8.37], [5.842, 5.8, 6.177], [6.678, 1.872, 8.26], [9.803, 2.257, 7.937], [6.895, 0.259, 5.934], [4.88, 9.242, 9.46], [1.284, 5.61, 14.562], [10.313, 5.229, 13.972], [10.271, 7.116, 8.149], [10.006, 3.238, 6.618], [0.997, 0.006, 14.11], [5.551, 2.86, 11.552], [5.298, 10.439, 5.936], [5.085, 5.854, 10.04], [7.054, 2.333, 11.292], [10.113, 4.796, 7.064], [2.876, 5.554, 6.77], [8.895, 7.682, 8.808], [7.248, 2.17, 9.711], [8.227, 3.324, 11.837], [5.7, 10.414, 10.212], [10.529, 9.669, 10.425], [10.215, 1.733, 12.546], [8.03, 8.326, 7.603], [2.627, 6.5, 10.901], [1.516, 6.285, 6.185], [3.831, 8.782, 10.582], [10.019, 0.313, 13.402], [4.183, 9.732, 8.102], [7.294, 0.91, 12.018], [0.881, 2.665, 5.969], [4.234, 6.1, 6.046], [9.263, 8.874, 9.815], [2.342, 8.515, 12.711], [10.273, 9.882, 11.982], [3.467, 5.558, 9.882], [3.01, 3.944, 6.577], [10.464, 6.344, 6.726], [6.355, 4.455, 5.362], [4.367, 0.51, 7.14], [10.508, 4.348, 12.622], [0.361, 0.558, 9.648], [6.252, 6.518, 9.108], [2.219, 2.569, 6.888], [7.271, 3.165, 5.776], [0.373, 2.088, 9.134], [5.781, 8.035, 8.941], [9.401, 7.14, 5.719], [5.075, 1.674, 8.042], [7.102, 7.244, 20.066], [9.02, 9.97, 23.243], [3.853, 8.258, 16.046], [1.851, 9.556, 17.933], [5.519, 8.506, 21.85], [10.358, 4.257, 17.118], [2.019, 0.729, 21.663], [2.02, 3.254, 21.852], [7.27, 0.763, 23.619], [5.442, 7.272, 15.871], [4.432, 4.636, 13.05], [3.715, 9.895, 19.76], [7.268, 7.387, 22.14], [3.768, 6.014, 23.611], [9.536, 0.771, 17.547], [3.576, 8.567, 18.124], [2.02, 9.971, 23.245], [3.771, 8.822, 23.671], [9.018, 0.723, 21.66], [5.356, 0.599, 19.519], [0.035, 9.664, 19.601], [5.562, 2.184, 18.124], [2.104, 1.536, 18.064], [0.146, 8.978, 16.167], [3.265, 3.132, 18.396], [3.77, 0.764, 23.615], [2.02, 8.504, 21.852], [6.646, 4.693, 18.801], [5.52, 5.98, 21.658], [2.072, 5.946, 19.526], [3.769, 2.139, 22.144], [9.019, 3.249, 21.855], [5.52, 4.723, 23.24], [7.266, 3.573, 23.67], [3.768, 7.39, 22.142], [8.082, 2.707, 15.315], [7.268, 8.821, 23.667], [0.191, 8.043, 18.074], [5.722, 7.481, 17.919], [0.271, 3.57, 23.67], [7.454, 2.01, 19.877], [5.52, 9.972, 23.243], [9.021, 8.5, 21.852], [0.267, 6.012, 23.62], [9.117, 0.583, 19.497], [3.766, 7.258, 19.908], [9.023, 5.973, 21.659], [4.92, 1.244, 16.307], [2.014, 5.978, 21.661], [3.77, 3.573, 23.67], [1.046, 3.083, 15.966], [1.78, 0.328, 19.628], [0.269, 7.384, 22.145], [8.652, 8.404, 17.801], [5.531, 6.011, 19.596], [3.77, 1.985, 20.017], [0.27, 8.82, 23.671], [7.269, 6.014, 23.611], [6.366, 6.276, 14.051], [2.019, 4.722, 23.243], [7.268, 2.136, 22.145], [1.443, 4.246, 18.496], [3.867, 4.787, 19.348], [0.27, 2.135, 22.144], [5.519, 3.256, 21.849], [6.868, 8.518, 15.325], [3.881, 3.047, 16.482], [0.221, 1.738, 20.02], [5.522, 0.73, 21.663], [9.02, 4.721, 23.244], [0.267, 0.761, 23.615], [4.556, 5.376, 15.458], [8.401, 3.284, 17.251], [7.096, 9.988, 19.285], [0.45, 7.065, 19.908], [7.783, 7.813, 13.415], [1.049, 0.705, 16.312], [2.707, 3.878, 14.8], [7.228, 8.316, 18.748], [2.17, 7.062, 17.886], [9.388, 4.374, 15.034], [6.468, 3.625, 14.519], [3.296, 0.789, 15.232], [9.342, 1.238, 14.766], [0.747, 8.137, 14.283], [5.062, 10.376, 12.858], [6.857, 1.171, 15.799], [10.243, 6.138, 17.221], [3.04, 0.285, 13.184], [4.858, 10.269, 17.6], [7.084, 3.086, 18.525], [8.456, 9.894, 16.089]]}, "notes_on_the_results": {"known_limit": "Where our DFT code holds a lanthanide's 4f shell in the core, it uses pslibrary's PAW files with an added f projector. That projector was set by agreement with VASP, so a repeat in VASP isn't wholly independent. "}, "run_times": ["melt and quench of 2 cells with the learned potential PET-MAD, 64 runs (164 atoms): 2,226 to 5,604 s each on 4 vCPUs (AMD EPYC, Intel Xeon).", "r²SCAN relaxation in our DFT code, 128 runs (164 atoms): 126 to 999 s each on 16 vCPUs (AMD EPYC, Intel Xeon).", "HSE06 single point in our DFT code, 4 runs (164 atoms): 630 to 1,630 s each on 16 vCPUs (AMD EPYC, Intel Xeon)."]}